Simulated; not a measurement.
{"formula": "La2Ni2Al", "space_group": "Cmmm", "property": "optical response and colour of a metal", "method": {"name": "r²SCAN", "program": "dft", "known_error": "In our tests on 21 metals, its reflectance near 633 nm missed the measured one by 4 percentage points in the median, but by 19 to 28 in copper, TiN and AuAl₂, and in an earlier test by 38 in VN."}, "notes": ["The spectrum is that of independent particles, without local fields or spin–orbit coupling. The free electrons' damping isn't calculated, but taken as 0.1 eV. The transitions between bands are smeared by 0.1 eV, and their lifetimes, which would smooth peaks and dips, are left out.", "A reflectance is a flat surface's at normal incidence, and the colour is that of its mirror reflection in daylight. They and ε are means over polarisations. The film is free-standing and has that mean ε, and the sunlight is AM1.5G. The sphere is far smaller than the wavelength, and a value for a range is a mean over photon energy.", "r²SCAN misplaces the f levels of La, so the transitions from or to them are unreliable.", "The lowest plasmon is taken as the first energy at which ε₁ rises through zero with an ε₂ under 2, or under 5 if that zero is sharp. The strongest peak of energy loss can lie far higher. Over 8 eV ε₁ often grazes zero, so the plasmon can be many eV wide, and another zero could have counted. Its energy hasn't been tested against measurement."], "structure": {"cell": {"a": 3.972, "b": 13.972, "c": 3.925}, "sites": [["La", "4i", 0, 0.1317, 0], ["Ni", "4j", 0, 0.3056, 0.5], ["Al", "2c", 0.5, 0, 0.5]], "relaxed_in": "r²SCAN", "starting_structure": "a calculated one from the Alexandria database"}, "values": {"unscreened_plasma_energy_of_free_electrons_eV": 3.86, "least_unscreened_plasma_energy_over_polarisations_eV": 2.79, "polarisation_of_plasmon_and_onset": "along a", "lowest_plasmon_eV": 12.07, "interband_onset_eV": null, "reflectance_percent": {"450 nm": 56, "550 nm": 59, "633 nm": 57, "650 nm": 57}, "permittivity_at_633_nm": {"ε1": -3.1, "ε2": 22}, "interband_ε2": {"0.5 eV": 71, "0.75 eV": 40, "1 eV": 36, "1.25 eV": 32, "1.5 eV": 27, "2 eV": 22, "3 eV": 12, "5 eV": 6.0}, "plasmonic_quality_−ε1/ε2_at_633_nm": 0.14, "colour_CIELAB": {"L*": 81, "a*": -2, "b*": 3, "C*": 3}, "sunlight_absorbed_by_an_opaque_piece_percent": 39, "daylight_through_a_10_nm_film_percent": 22, "width_of_hyperbolic_range_eV": 0.0, "absorption_of_a_small_sphere_in_water_um2_per_um3": {"400 to 700 nm": 16, "700 to 1350 nm": 5.0}, "mean_interband_ε2_from_800_to_2500_nm": 38}, "ground_state": {"method": "r²SCAN", "program": "dft", "energy_above_hull_meV_per_atom": 64, "magnetic_order": "none"}, "notes_on_the_results": {"notes": ["The free electrons' plasma energy is 3.86 eV (4.5 along a, 2.8 along b and 4.0 along c). The plasmon is given for light polarised along a, where the crystal conducts best. That polarisation's ε₁ first rises through zero at 0.88 eV, but with an ε₂ of 37 that is too damped to count as a plasmon. The lowest zero that is sharp, or has little loss, is the plasmon at 12.07 eV.", "For light polarised along a, the ε₂ of the transitions between bands is already over 1 at 0.3 eV, the lowest energy that is looked at, so no onset is given. A clear window, in which it stays under 1 just above the plasmon, is looked for only where the plasmon lies under 5 eV.", "At 633 nm, by axis, ε is −5.8 + 23i along a, 0.69 + 16i along b and −4.2 + 28i along c. Depending on the polarisation, it reflects 61% along a, 49% along b and 62% along c, a contrast of 12 points by the unrounded values.", "The absorption of a small sphere of it in water has no strong, clear peak between 0.5 and 5 eV, but rises to 91 μm² per μm³ by 5 eV. The sphere's plasmon needs ε₁ near −3.5 and a small ε₂.", "From 0.88 eV to 1.66 eV, ε₁ is negative for one polarisation and positive for another, and that is the widest of several such stretches. But to count as hyperbolic it has to be larger in size than ε₂ in both, and no such range is 0.05 eV wide. Within that stretch it comes nearest at 1.33 eV, where ε is −12 + 33i along a, −8.5 + 32i along b and 7.1 + 29i along c.", "The remaining notes are on the crystal's structure and ground state.", "Another structure of this formula, one built by analogy in space group Immm, lies 40 meV per atom below the crystal."]}, "run_times": {"this_property": ["r²SCAN single point with independent-particle optics (5 atoms, 512 k-points, 256-point k-mesh for the optics, 98 bands, k·p interpolation between the k-points): 65 s on 4 vCPUs (Intel Xeon)."]}}